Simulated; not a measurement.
{"formula": "Y3Co2Ag", "space_group": "P4/mmm", "property": "electric field gradients and quadrupole couplings", "method": {"name": "r²SCAN", "program": "dft", "known_error": "In our tests on 74 crystals, none a known magnet or with a U, 83 quadrupole couplings lay typically 10% from the measured ones, but small ones can be far off, and in four salts with nearly degenerate d orbitals Fe's Mössbauer splittings were mostly 1.6 to 3 times too large."}, "notes": ["The gradients are for atoms at rest. Vzz is the tensor's principal value of largest size. A coupling is the size of eQVzz/h, for the isotope's tabulated quadrupole moment Q (Stone, IAEA, INDC(NDS)-0833, 2021). A site's number counts its element's sites in the structure's order.", "The gradients are those of the magnetic state, whose order, uneven filling of the orbitals or slight distortion can give a site a gradient or an asymmetry that the structure's symmetry forbids. Where it makes a site's atoms differ, the largest is given. An NQR line leaves out the hyperfine field of that order, which would split it.", "The remaining notes are on the crystal's structure and ground state.", "r²SCAN can give a metal moments that are too large, or that the real one lacks, and can choose the wrong order."], "caution": "Some of these results are doubtful; see the notes after them.", "structure": {"cell": {"a": 3.429, "c": 10.695}, "sites": [["Y", "1a", 0, 0, 0], ["Y", "2g", 0, 0, 0.3123], ["Co", "2h", 0.5, 0.5, 0.1621], ["Ag", "1d", 0.5, 0.5, 0.5]], "relaxed_in": "r²SCAN", "starting_structure": "a calculated one from the Alexandria database"}, "values": {"sites": {"Y1": {"Vzz_1e21_V_per_m2": -0.03}, "Y2": {"Vzz_1e21_V_per_m2": null}, "Co": {"Vzz_1e21_V_per_m2": 0.56, "asymmetry": 0.0, "Vzz_axis": "along c", "isotope": "59Co", "quadrupole_coupling_size_MHz": 5.67, "highest_NQR_line_MHz": 1.21}, "Ag": {"Vzz_1e21_V_per_m2": -5.7, "asymmetry": 0.0}}}, "ground_state": {"method": "r²SCAN", "program": "dft", "energy_above_hull_meV_per_atom": 0, "magnetic_order": "antiferromagnetic"}, "notes_on_the_results": {"notes": ["In 10²¹ V/m², Vzz comes out as +0.17 (asymmetry 0.00) at Y2. That isn't given as a value, since it changes much with the k-points.", "At Co, a coarser mesh of k-points changes the gradient by 6%.", "By Löwdin's projections, Co's d orbitals hold 7.83 electrons, and dxy + dx²−y² − (dxz + dyz)/2 − dz² is −0.02, with z along the axis of Vzz. These counts move charge from anions to cations, so they compare only between sites with like neighbours, and to about 0.03 electron. A positive imbalance makes Vzz more positive, but uneven p orbitals, which aren't counted, often outweigh it.", "At Y1 and Ag, a coarser mesh of k-points may change the gradient by up to a quarter, or by 0.04 × 10²¹ V/m² where it is small.", "At Y1 the asymmetry comes out as 0.00. Only Vzz is given as a value, and it shows only that the gradient is near zero, since in a metal so small a one may be mostly the k-mesh's noise."]}, "run_times": {"this_property": ["r²SCAN single point with electric field gradients, 2 runs (12 atoms, spin-polarised): 29 s (392 k-points) and 39 s (784 k-points) on 16 vCPUs (AMD EPYC).", "r²SCAN single point (12 atoms, 392 k-points, spin-polarised): 31 s on 16 vCPUs (AMD EPYC).", "Together these used 26 vCPU-minutes."]}}